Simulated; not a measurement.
{"formula": "Cs2U2O7", "space_group": "C2/m", "property": "effective masses", "method": {"name": "r²SCAN without spin–orbit coupling or phonons, as the bare bands' conductivity masses, averaged over each edge's carriers at 300 K", "program": "The DFT code and BoltzTraP2 26.3.1"}, "notes": ["A carrier's mass is the harmonic mean over directions.", "The distance to the next band is the least at one k-point, among the states within 0.1 eV of the edge.", "Values are capped at 50 mₑ. A heavier mass is only rough, and the interpolation's noise can make it far too light.", "In reality an actinide's 5f bands are much changed by spin–orbit coupling and by correlation, which are left out, so the figures for any edge that is made of them are only a rough guide.", "Coordinates of k are in the reciprocal axes of the conventional cell.", "The remaining notes are on the crystal's structure and ground state.", "Where empty 5f levels set the gap, that in r²SCAN can be far narrower than a hybrid functional's, and we haven't tested it against measurement.", "With spin–orbit coupling a gap in r²SCAN is usually too narrow, so it needn't be nearer the real one than the gap without."], "caution": "Some of these results are doubtful; see the notes after them.", "values": {"electron_mass_mₑ": 3.6, "electron_masses_by_direction_mₑ": {"along a": 2.3, "along b": 2.6, "normal to the ab plane": "over 50"}, "electron_density_of_states_mass_mₑ": 6.1, "effective_density_of_conduction_states_at_300_K_per_cm3": 3.8e+20, "conduction_bottom_at": "Γ", "distance_to_the_next_conduction_band_eV": 0.01, "hole_mass_mₑ": 3.7, "hole_masses_by_direction_mₑ": {"along b": 2.9, "at 4° from a": 3.5, "at 4° from the normal to the ab plane": 5.8}, "hole_density_of_states_mass_mₑ": 3.7, "effective_density_of_valence_states_at_300_K_per_cm3": 1.8e+20, "valence_top_at": "Γ", "distance_to_the_next_valence_band_eV": 0.38}, "structure": {"cell": {"a": 14.574, "b": 4.338, "c": 7.552, "beta": 113.6}, "sites": [["Cs", "4i", 0.3977, 0, 0.5846], ["U", "4i", 0.1473, 0, 0.9917], ["O", "2a", 0, 0, 0], ["O", "4i", 0.089, 0, 0.7241], ["O", "4i", 0.1997, 0, 0.2591], ["O", "4i", 0.3094, 0, 0.0044]], "relaxed_in": "r²SCAN", "starting_structure": "a calculated one from the Materials Project"}, "ground_state": {"method": "r²SCAN", "program": "dft", "energy_above_hull_meV_per_atom": 7, "magnetic_order": "none"}, "notes_on_the_results": {"notes": ["Electrons, whose edge lies at Γ: 2.29 mₑ along a, 2.60 along b and over 620 normal to the ab plane, with a harmonic mean of 3.64. Their density-of-states mass, with all bands and valleys, is 6.09 mₑ. At the edge's own wavevector, the next band lies 0.07 eV higher. Among the states within 0.1 eV of the edge, that vertical distance falls to about 0.01 eV.", "With spin–orbit coupling the conduction bottom is at the zone-boundary point k = (0, 0, 0.5), so the electrons' masses may differ from these.", "The remaining notes are on the crystal's structure and ground state.", "The crystal lies 7 meV per atom above another structure of this formula, one built by analogy with a form of Ba₂U₂O₇, in space group Imma."], "on_the_method": {"known_error": "We have no test on bands as narrow as its electrons' and holes', whose masses depend strongly on the functional, and whose real carriers often hop as small polarons."}}, "run_times": {"this_property": ["r²SCAN single point with band energies, 2 runs (11 atoms, 48 k-points): 13 s (bands at 1 k-point) and 17 s (bands at 80 k-points) on 4 vCPUs (AMD EPYC).", "r²SCAN single point with band energies, 4 runs (11 atoms, 48 k-points): from 13 s (bands at 283 k-points) to 19 s (bands at 320 k-points) on 16 vCPUs (AMD EPYC), summing to 61 s.", "BoltzTraP2, band interpolation and Boltzmann transport (11 atoms, 7 bands, 565 irreducible k-points): 8 s on 4 vCPUs (AMD EPYC).", "Together these used 19 vCPU-minutes."]}}